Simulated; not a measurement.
{"formula": "InNbO4", "space_group": "P2/c", "property": "relaxed structure and ground state", "method": {"name": "PBE+D3", "program": "dft", "in_general": "The crystal is relaxed with density functional theory in a plane-wave PAW code, using PBE+D3, with spin. That is PBE, a GGA functional, with the D3(BJ) correction for dispersion forces. DFT starts from a learned potential's guess (PET-MAD or PET-OMat) where that lies near the starting structure, and from the starting structure too where the guess goes far. A few collinear magnetic orders are tried wherever a moment survives, and the relaxation keeps the starting symmetry unless such an order lowers it. All this is at 0 K, for perfectly ordered crystals, without zero-point energy, spin–orbit coupling or a Hubbard U."}, "values": {"volume_Å3_per_atom": 12.24, "density_g_per_cm3": 6.14, "formation_energy_eV_per_atom": -2.262, "band_gap_eV": 3.22, "least_direct_gap_eV": 3.36, "magnetic_order": "none"}, "structure": {"cell": {"a": 4.87, "b": 5.832, "c": 5.171, "beta": 91}, "sites": [["In", "2e", 0, 0.1817, 0.25], ["Nb", "2f", 0.5, 0.6776, 0.25], ["O", "4g", 0.2415, 0.119, 0.599], ["O", "4g", 0.2851, 0.3983, 0.0611]], "relaxed_in": "PBE+D3", "starting_structure": "a measured one from the Crystallography Open Database", "before_relaxation": {"space_group": "P2/c", "cell": {"a": 4.835, "b": 5.771, "c": 5.144, "beta": 91.13}, "sites": [["In", "2e", 0, 0.1825, 0.25], ["Nb", "2f", 0.5, 0.6779, 0.25], ["O", "4g", 0.24, 0.118, 0.599], ["O", "4g", 0.283, 0.398, 0.062]]}}, "measured": ["Measured at an unlisted temperature: a = 4.835 Å, b = 5.771 Å, c = 5.144 Å and β = 91.13° (Brixner and Chen, Materials Research Bulletin 15, 607, 1980; COD 1524100). The relaxed volume is 2.3% larger. In the measured cell, the relaxed fractional coordinates put every atom within 0.02 Å of its measured place."], "notes_on_the_results": {"notes": ["Relaxed InNbO₄: space group P2/c, 12 atoms in the primitive cell, 12.24 Å³ per atom, 6.14 g/cm³", "Neighbours: In has 6 O (2 at 2.13, 2 at 2.17 and 2 at 2.26 Å) [InO₆ octahedron, angles 78 to 107°]. Nb has 6 O (2 at 1.89, 2 at 1.98 and 2 at 2.16 Å) [NbO₆ octahedron, uneven bonds, angles 74 to 102°]. O1 has 1 Nb at 1.89 Å and 2 In at 2.17 and 2.26 Å. O2 has 2 Nb at 1.98 and 2.16 Å and 1 In at 2.13 Å. The shortest Nb–Nb distance is 3.31 Å, In–In 3.34 Å and In–Nb 3.62 Å.", "Formation energy: −2.262 eV per atom, from fcc In (space group Fm-3m, not its usual form), bcc Nb (space group Im-3m) and O₂ molecules.", "Magnetism: no moments survive from a start with parallel spins.", "Band gap (PBE+D3): 3.22 eV, indirect, from a point near k = (0.32, 0, −0.26) to a point near k = (0.16, 0, 0.49). The least direct gap is 3.36 eV, at the zone-boundary point k = (0, 0.5, 0). Here k is in the reciprocal axes of the conventional cell."]}, "run_times": {"this_calculation": ["PBE+D3 single point, 2 runs (12 atoms): 5 s (72 k-points, spin-polarised) and 9 s (256 k-points) on 4 vCPUs (AMD EPYC).", "PBE+D3 relaxation (12 atoms, 72 k-points, 7 steps): 8 s on 4 vCPUs (AMD EPYC).", "PBE+D3 single point with band energies, 3 runs (12 atoms, 72 k-points): from 5 s (bands at 30 k-points) to 9 s (bands at 149 k-points) on 4 vCPUs (AMD EPYC), summing to 20 s.", "s-dftd3, D3 dispersion energies at several volumes (12 atoms): 1 s on 4 vCPUs (AMD EPYC).", "Together these used 2.9 vCPU-minutes."]}}